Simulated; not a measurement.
{"step": "CH2CF2* → CHCF2* + H*", "face": "Ir(111)", "about": "Part of a network of reactions for the thermal atomic layer deposition of Ir on itself. The slab was cut from the crystal at rev-vdW-DF2's lattice (a = 3.859 Å), and is 11.1 Å thick, with its lowest 67% of atoms held. In rev-vdW-DF2's tests of this slab with Cl, CO and an adatom, a finer k-mesh than the energies' moved an energy of adsorption by up to 0.02 eV (1.0%), a wider cell (where the site was the same) by 0.05 eV (2.3%), and more held layers by 0.06 eV (2.9%), where the percentages are of those energies' mean size.", "method": "Plane-wave PAW DFT in our DFT code. rev-vdW-DF2 made the structures and vibrations, from starts that learned potentials proposed, and r²SCAN+rVV10, optB88-vdW and RPBE are single points on those structures. optB88-vdW is close kin to rev-vdW-DF2, so their agreement shows little, and RPBE has no dispersion, so it binds large fragments too weakly. A star marks what is adsorbed. Each fragment is alone in its cell on a clean face, where a film that grows is crowded and rough. Energies are electronic, with no zero-point energy unless they say so. The slab is Ir96, with its lowest 64 atoms held, in a cell of 1.03 nm² by 27.5 Å, with a dipole correction. Its k-mesh is 2×2 shifted for structures and 3×3 shifted for energies, which are extrapolated from a Gaussian smearing of 0.2 eV. Each energy had a search for lower electronic states. rev-vdW-DF2's also tested for a magnet, and the other methods have spin only where it found one. Wavenumbers are with the slab held still, so by the reduced mass the stretch of a bond to one of its atoms is too low, by up to about half where that atom is much the lighter. Reactants and products are each at their lowest found, and apart, from runs that aren't among those timed here. Free molecules and solids were relaxed in rev-vdW-DF2 too, in cells and meshes of their own, and each method has one cutoff for them and the slab. Atoms count as bonded within 1.22 times the sum of their covalent radii plus 0.1 Å, and hollows of different stacking aren't told apart.", "search": "The learned potential PET-MAD began 18 scans and 40 guesses with the bonds half made, and refined the lowest, which it also tried at 24 other places. Another learned potential climbed from 32 copies of the lowest tops. DFT tried 1 of the lowest paths, and a lower one may exist. Moves between sites and conformers are taken to be faster than the step. One calculator jumped between all these structures, which is the likely cause of any warning on its trajectory's energy.", "known_errors": ["Against 15 barriers of small molecules on Ru, Rh, Ir and NiAl, derived from measurements (three are those of functionals that match molecular beams, one of them RPBE), the mean absolute error was 0.41 eV (46% of the mean size) in rev-vdW-DF2, 0.50 (55%) in r²SCAN+rVV10, 0.35 (39%) in optB88-vdW and 0.16 (18%) in RPBE. On average rev-vdW-DF2 put the 7 from the gas 0.56 eV (77%) too low, the 5 splittings on the surface 0.29 eV (31%) too low and the 3 recombinations 0.28 eV (22%) too high. In rev-vdW-DF2, 29 differences between them of over 0.2 eV (0.87 on average) were 58% off, and 86% had the right sign. So rev-vdW-DF2 missed our pass mark (0.2 eV and 25%, with differences under 50% off and 85% right in sign). RPBE met it. Trends between faces are barely tested. No measured case had a halogen, a precursor or a large ligand, or was on Mo or a silicide.", "A random 162 steps were searched again on PET-MAD alone, about three times as hard and from another seed. In rev-vdW-DF2 its top was over 0.1 eV lower (about 14% of a typical barrier) in 24, and that much higher in 11. Only 10 of the lower ones were converged saddles that lead to the products, and those were at most 0.5 eV lower.", "As a test of the program alone, VASP made r²SCAN+rVV10 single points on the same structures for 1099 steps of smaller fragments without spin. Its barriers differed from our DFT code's by a mean 0.004 eV (0.6% of their mean size), and by at most 0.03."], "outcome": "The top is a saddle that was converged on DFT's forces, with a negative curvature along its mode. DFT relaxations from its two sides gave the structures before and after it. Those could stop at 0.05 eV/Å, so either may be a shelf and no true minimum.", "top_above_the_reactants_eV": {"rev-vdW-DF2": 0.34, "r²SCAN+rVV10": 0.27, "optB88-vdW": 0.46, "RPBE": 0.44, "range": "0.19 eV, 50% of their mean size (0.19 eV without RPBE)"}, "top_above_the_free_molecule_eV": {"rev-vdW-DF2": -1.11, "r²SCAN+rVV10": -1.46, "optB88-vdW": -0.99, "RPBE": -0.12, "range": "1.34 eV, 146% of their mean size (0.47 eV without RPBE)", "signs": "agree"}, "reaction_energy_eV": {"rev-vdW-DF2": -0.15, "r²SCAN+rVV10": -0.22, "optB88-vdW": -0.06, "RPBE": -0.05, "range": "0.17 eV, 142% of their mean size (0.16 eV without RPBE)", "signs": "agree"}, "rates": {"about": "By transition-state theory, at kT/h over the highest in free energy of the top and the two sides, with no tunnelling, diffusion or count of equivalent paths. Where two fragments meet, a constant is per site, and is to be multiplied by both coverages. The adsorbate's atoms vibrate harmonically on a rigid slab, with imaginary modes and those under 50 cm⁻¹ raised to that, which understates the entropy of what is loosely bound.", "°C": [200, 300, 400], "forward": {"rev-vdW-DF2_zero_point_change_to_the_top_eV": -0.14, "rev-vdW-DF2_prefactor_over_the_top_at_300_°C_per_s": "3.4e+12", "log10_rate_constant_per_s": {"rev-vdW-DF2": [10.4, 10.8, 11.1], "r²SCAN+rVV10": [11.1, 11.4, 11.6], "optB88-vdW": [9.1, 9.7, 10.2], "RPBE": [9.2, 9.8, 10.3], "range": [2.0, 1.7, 1.4], "range_without_RPBE": [2.0, 1.7, 1.4]}}, "backward": {"rev-vdW-DF2_zero_point_change_to_the_top_eV": -0.01, "rev-vdW-DF2_prefactor_over_the_top_at_300_°C_per_s": "5.5e+12", "log10_rate_constant_per_s": {"rev-vdW-DF2": [7.6, 8.5, 9.2], "r²SCAN+rVV10": [7.7, 8.6, 9.2], "optB88-vdW": [7.3, 8.3, 8.9], "RPBE": [7.6, 8.5, 9.1], "range": [0.4, 0.3, 0.3], "range_without_RPBE": [0.4, 0.3, 0.3]}}, "from_the_gas": {"about": "Of an ideal gas that is trapped at every collision, and then either leaves or takes this step, on 15 sites a nm².", "collisions_per_site_and_s_at_10_Pa": [10000.0, 9200.0, 8500.0], "log10_chance_per_collision": {"rev-vdW-DF2": [0.0, 0.0, 0.0], "r²SCAN+rVV10": [0.0, 0.0, 0.0], "optB88-vdW": [0.0, 0.0, 0.0], "RPBE": [-2.7, -3.0, -3.1], "range": [2.7, 3.0, 3.1], "range_without_RPBE": [0.0, 0.0, 0.0]}}}, "in_rev-vdW-DF2": {"apart": {"CH2CF2*": "C to 1 Ir (×2)", "CHCF2*": "C to 2 Ir; C to 1 Ir", "H*": "H to 1 Ir"}, "along_the_path": {"before": {"eV_against_the_top_on_the_structures_mesh": -0.34, "parting_C1–H2_Å": 1.1, "bonded": "C to 1 Ir (×2)"}, "top": {"eV_against_the_top_on_the_structures_mesh": 0.0, "parting_C1–H2_Å": 1.47, "bonded": "C to 2 Ir; H to 1 Ir; C to 1 Ir"}, "after": {"eV_against_the_top_on_the_structures_mesh": -0.41, "parting_C1–H2_Å": 2.8, "bonded": "C to 2 Ir; H to 2 Ir; C to 1 Ir"}}, "at_the_top": {"bonds_to_the_slab_Å": {"C1–Ir(s)": [2.1, 2.19], "H2–Ir(s)": [1.67], "C4–Ir(s)": [2.08]}, "own_bonds_Å": {"C1–H3": 1.1, "C1–C4": 1.5, "C4–F5": 1.38, "C4–F6": 1.38}, "bader_charge_e": -0.34, "bader_charges_e": {"C1": -0.21, "H2": 0.04, "H3": 0.09, "C4": 1.0, "F5": -0.63, "F6": -0.63}, "work_function_eV": {"clean": 5.75, "with_it": 5.74}, "d_band_centre_of_the_bonded_atoms_when_clean_eV": -2.13, "largest_move_of_a_slab_atom_Å": 0.13, "wavenumbers_cm-1": "700i 75 146 181 245 272 453 470 555 601 667 890 956 970 1068 1150 1927 2952", "structure_Å": "C1 0.00 0.00 1.74; H2 0.40 1.41 1.79; H3 -0.70 0.17 2.58; C4 1.28 -0.72 2.04; F5 1.04 -1.88 2.76; F6 2.14 0.01 2.83; Ir(s) -0.89 -0.95 0.09; Ir(s) 0.47 1.41 0.13; Ir(s) 1.91 -1.01 0.09"}}, "notes": ["No barrier was sought between the gas and its adsorbed state."], "run_times": ["a search for a fragment's poses with the learned potential PET-MAD (102 atoms): 390 s on 16 vCPUs (AMD EPYC).", "a search for a step's saddles with the learned potential PET-MAD (102 atoms): 1,090 s on 16 vCPUs (AMD EPYC).", "rev-vdW-DF2 search for a saddle and its ends in our DFT code, with the learned potential PET-MAD choosing the steps (102 atoms): 615 s on 16 vCPUs (AMD EPYC).", "rev-vdW-DF2 relaxation of a slab in our DFT code (96 atoms): 58 s on 16 vCPUs (AMD EPYC).", "rev-vdW-DF2 single point on a slab in our DFT code, with a search for lower electronic states, 3 runs (96 to 102 atoms): 30 to 457 s each on 16 vCPUs (AMD EPYC).", "r²SCAN+rVV10 single point on a slab in our DFT code, with a search for lower electronic states, 2 runs (96 to 102 atoms): 206 to 283 s each on 16 vCPUs (AMD EPYC).", "optB88-vdW single point on a slab in our DFT code, with a search for lower electronic states, 2 runs (96 to 102 atoms): 52 to 72 s each on 16 vCPUs (AMD EPYC).", "RPBE single point on a slab in our DFT code, with a search for lower electronic states, 2 runs (96 to 102 atoms): 39 to 56 s each on 16 vCPUs (AMD EPYC).", "searches for saddles and their ends with a learned potential, and not DFT (102 atoms): 18 s on one shared H100.", "rev-vdW-DF2 force constants of an adsorbate by finite differences in our DFT code (102 atoms): 773 s on 16 vCPUs (AMD EPYC)."]}